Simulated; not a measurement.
{"formula": "Ca2Au3Zn4Ga", "space_group": "P-4m2", "property": "orbital make-up of the electronic states", "method": {"name": "r²SCAN, with Löwdin's projections of the states", "program": "our DFT code", "known_error": "In our tests on 61 crystals, our DFT code and VASP agreed within 0.05 eV on a centre and 1 point on a share nine times in ten, but another choice of orbitals often changes a share by 10 to 60% of itself, and typically moves a centre by 0.1 eV, or by 0.3 for an early metal's d and 0.7 for a metal's p."}, "notes": ["Our DFT code projects the states on free atoms' orbitals, made orthogonal by Löwdin's method, and our own script averages over energy, so counts and shares are approximate.", "A shell's centre is the mean energy of the middle 80% of its filled states, over all its element's atoms, and its marks are the means around their 10% and 90% points. Its count includes its share of the bonds, so a formally empty shell has one too.", "In our tests against measurement (in arXiv:1505.05245 and arXiv:2007.11150), r²SCAN put the d states of Zn and Cd 1.6 to 3.2 eV too high.", "Energies are from the Fermi level, and states are counted down to −12 eV, or −17 for Zn 3d, Ga 4s and Ga 4p. A shell may have gaps between its marks, so its centre is a mean and needn't be a level. Weight in a distant band can pull a mark far out, and the centre too.", "Densities of states are of both spins, and are converged to about 5%, except beside narrow peaks and in dips. Those at the Fermi level are averaged over about 0.1 eV, so beside a steep edge they take in its tail.", "The empty d shell of Ca is projected on for the shares, and not for the counts.", "The d shell of Ca is wide enough to take in part of the neighbours' states, so its weight at the Fermi level can be too high.", "These states are calculated without spin–orbit coupling, which would split Au 5d."], "caution": "Some of these results are doubtful; see the notes after them.", "values": {"filled_shells": {"Au 5d": {"electrons_per_atom": 9.8, "centre_eV": -5.01, "lower_mark_eV": -6.6, "upper_mark_eV": -4.1}, "Zn 3d": {"electrons_per_atom": 10.0, "centre_eV": -7.58, "lower_mark_eV": -7.9, "upper_mark_eV": -6.7}, "Ga 4s": {"electrons_per_atom": 1.6, "centre_eV": -6.22, "lower_mark_eV": -9.2, "upper_mark_eV": -1.8}, "Ga 4p": {"electrons_per_atom": 3.2, "centre_eV": -2.88, "lower_mark_eV": -7.0, "upper_mark_eV": -0.4}}, "states_at_the_fermi_level_per_eV_per_atom": 0.44, "mean_states_per_eV_per_atom_in_ranges_from_the_fermi_level": {"−1.5 to 0 eV": 0.35, "−0.3 to 0 eV": 0.39, "0 to 0.3 eV": 0.41, "0 to 1.5 eV": 0.4}, "shares_at_the_fermi_level_percent": {"Ca 3d": 26, "Ga 4p": 15, "Au 5d": 5, "Ga 4s": 1, "Zn 3d": 1, "the rest": 53}, "states_at_the_fermi_level_per_eV_per_atom_of_its_element": {"Ca 3d": 0.57, "Au 5d": 0.074, "Zn 3d": 0.008, "Ga 4s": 0.059, "Ga 4p": 0.65}}, "structure": {"cell": {"a": 4.192, "c": 11.17}, "sites": [["Ca", "2g", 0, 0.5, 0.2465], ["Au", "1a", 0, 0, 0], ["Au", "2g", 0, 0.5, 0.6394], ["Zn", "1c", 0.5, 0.5, 0.5], ["Zn", "1d", 0, 0, 0.5], ["Zn", "2g", 0, 0.5, 0.865], ["Ga", "1b", 0.5, 0.5, 0]], "relaxed_in": "r²SCAN", "starting_structure": "a calculated one from the Alexandria database"}, "ground_state": {"method": "r²SCAN", "program": "our DFT code", "energy_above_hull_meV_per_atom": 41, "magnetic_order": "none"}, "notes_on_the_results": {"notes": ["Within 1.5 eV of the Fermi level the density of states, per eV and atom and averaged over about 0.1 eV, is highest (0.45) at +0.90 eV. Within 1.5 eV of the Fermi level it is lowest (0.32) at −0.75 eV.", "The rest of the states lies in shells that aren't named, such as most elements' outer s, or in no orbital, as between the atoms. At the Fermi level it is so large that the named shells are a poor description. Most metals' empty p shells aren't projected on, so their neighbours' counts and shares take in part of that weight."]}, "run_times": {"this_property": ["Our DFT code, r²SCAN single point with density of states, 2 runs (10 atoms, 324 k-points, 1,536-point k-mesh for the density of states): 35 to 43 s each on 16 vCPUs (AMD EPYC).", "Of these, the runs added for the analysis of the shells (methods run: r²SCAN) used 11 vCPU-minutes.", "Of these, the runs added for the analysis of the Fermi level (methods run: r²SCAN) used 9.3 vCPU-minutes.", "A calculation may also rest on runs that weren't added for it."]}}